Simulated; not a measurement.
{"material": "amorphous SiO₂/largely crystalline HfO₂ with an oxide layer of 75% Ra and 25% Dy", "family": "dipole layers between amorphous silica and largely crystalline hafnia", "design": {"dopant": "Ra", "codopant": "Dy", "share": 25}, "added_cations_1e14_per_cm2": {"Dy": 1.81, "Ra": 5.44}, "method": "Learned potentials made this structure. NEP89 quenched the two films, and PET-MAD relaxed them, and then, with every mass set to 25 u, melted the middle of the stack at 5000 K, held it at 3200 K for 4.5 ps, cooled it to 1400 K in 9 ps and then to 100 K, and relaxed it. r²SCAN in our DFT code at 500 eV (PAW, Γ point, dipole correction) then relaxed it for up to 12 steps, towards 0.12 eV/Å. Atoms tagged 0 stayed where the potentials put them, and those tagged 2 moved as one body. The undoped stacks' and crystalline oxides' values were calculated beforehand in our DFT code, with the same PAW files. A threshold shift is the vacuum step of a blank, which is the same stack with a layer of HfO₂, less this stack's. The learned potential is poor for open 4f shells, so it melted Y in place of Dy, and only the DFT relaxation tells the two apart. There Dy is trivalent, with its 4f electrons held in the core, so their levels are left out of the gap.", "check_against_measurements": "This method missed its check: for six elements, differences between mean shifts were 0.32 V off, where 0.25 was allowed and predicting no change gives 0.44. That supports a large change's direction, and not its size. The other quantities are unchecked. Measured with Dy alone, in other stacks: about −0.25 V from a 1 nm cap, of which an unknown share reached the interface (Van Elshocht et al., Journal of Vacuum Science and Technology B 27, 209, 2009). No measured shift was compared for Ra.", "limits": "There is no silicon channel, gate metal or fixed charge, and the layer was put at the interface by hand. The potentials have no explicit long-range electrostatics. PET-MAD's energies favour large dipoles more than r²SCAN's do, so it probably exaggerates differences between layers. The slab's free faces can set its gap. The melt's height is fixed by an assumed volume for each oxide, which the added thickness mostly repeats.", "note": "This is one small glass. Its step scatters from glass to glass by 0.6 to 1.2 V, depending on the layer, so only the mean of many is a prediction. A state's shares are as our DFT code divides it among the atoms, and another division would give other shares.", "caution": "Some of these results are doubtful; see the notes after them.", "zero_of_the_shifts": "The blank only adds HfO₂ to HfO₂, which should shift nothing, yet its vacuum step lies 0.26 ± 0.05 V from that of the stack with no layer, for an unknown cause. So the zero of these shifts is unsure by about that much, and those from the blank were mostly more negative than the measured ones.", "threshold_shift_of_all_cells_V": {"mean": -1.025, "standard_error": 0.08, "cells": 124, "mean_from_the_stack_with_no_layer": -0.768}, "r2SCAN": {"vacuum_step_hafnia_less_silica_eV": -1.985, "slab_gap_eV": 3.218, "highest_filled_state_shares": {"O": 0.93, "Si": 0.0, "Hf": 0.02, "Dy": 0.01, "Ra": 0.03}, "lowest_empty_state_shares": {"O": 0.42, "Si": 0.0, "Hf": 0.57, "Dy": 0.0, "Ra": 0.0}, "threshold_shift_V": 0.393, "largest_force_left_eV_per_angstrom": 0.134, "dopants": {"Dy": {"effective_coordination_number": 4.55, "oxygen_bond_angstrom": 2.205, "share_of_its_oxygens_on_Si": 0.3, "share_of_its_oxygens_on_Hf": 0.7}, "Ra": {"effective_coordination_number": 6.03, "oxygen_bond_angstrom": 2.813, "share_of_its_oxygens_on_Si": 0.39, "share_of_its_oxygens_on_Hf": 0.71}}, "Si_O_Si_bridges": 43, "oxygens_on_one_Si": 10, "O_O_bonds": 0}, "structure_from_the_learned_potentials": {"cell_angstrom": [10.5, 10.5, 30.0], "elements": "O O O Si O Si O Si O O O Si Si O Si O Si O O Si O O O Si Si O O O Si Si O Si O Si O Si O Si O Si O O Si O Si O O O O Si O O O O O O O O O O Si O Si O Si O O O O O Si O O O O O Hf O Hf Hf Hf Hf O O O O Hf O O Hf O O Hf O O Hf O O Hf O O O Hf O O O O Hf O Hf Hf O O O Hf O Hf O Hf O Hf O O Hf O O O O O O O O O O Hf Hf O Hf O Hf O O Hf O Dy O Ra O Ra Ra O Ra O O O O Ra Ra O O Dy", "tags": "00010110010111000001011011011100011010101001101101001010110000110101000111112111221121212222221222112111212122122211121211122221211211212212211211111111111111111", "positions_angstrom": [[5.747, 2.725, 7.705], [1.735, 3.892, 5.736], [0.318, 4.396, 7.882], [6.238, 3.128, 9.162], [6.294, 5.914, 7.565], [4.92, 4.214, 11.524], [10.092, 4.985, 10.496], [0.259, 4.372, 6.255], [9.318, 0.576, 5.474], [1.809, 3.782, 9.946], [5.131, 6.697, 5.469], [9.72, 9.623, 10.756], [0.766, 4.895, 9.358], [1.184, 4.839, 17.05], [8.843, 1.992, 6.134], [10.344, 5.91, 5.852], [7.461, 5.685, 8.667], [9.013, 8.357, 6.114], [1.593, 8.544, 7.838], [6.903, 8.069, 10.596], [6.5, 4.325, 5.514], [5.644, 8.828, 9.899], [10.074, 9.779, 12.32], [5.953, 2.95, 6.116], [1.568, 7.969, 9.341], [6.668, 7.796, 12.196], [3.918, 0.04, 8.701], [9.462, 5.143, 13.184], [2.052, 3.049, 11.37], [4.244, 8.945, 9.069], [9.634, 3.344, 5.645], [9.035, 6.769, 6.316], [1.346, 0.962, 8.507], [1.988, 3.502, 17.528], [6.018, 3.209, 12.24], [6.416, 5.857, 5.935], [0.331, 8.586, 10.162], [2.049, 9.017, 6.356], [6.739, 1.931, 10.123], [10.226, 0.905, 8.537], [7.15, 6.584, 9.97], [4.352, 7.884, 7.808], [3.193, 3.701, 6.464], [1.458, 6.355, 9.29], [5.696, 6.83, 13.147], [0.735, 9.336, 5.498], [3.002, 8.406, 9.991], [5.128, 5.689, 12.098], [9.304, 1.963, 7.703], [7.28, 2.265, 11.634], [8.743, 6.346, 7.889], [9.842, 10.011, 7.811], [2.18, 1.497, 11.591], [4.4, 3.028, 5.551], [8.254, 8.953, 10.516], [3.531, 5.275, 6.945], [5.077, 3.996, 9.932], [3.418, 3.77, 12.008], [7.236, 1.981, 5.799], [2.794, 10.474, 6.463], [9.833, 9.723, 6.211], [7.792, 6.409, 5.361], [9.792, 4.237, 11.938], [8.613, 3.173, 11.617], [3.943, 6.858, 6.571], [9.788, 0.629, 10.084], [7.516, 4.09, 8.984], [0.693, 3.372, 12.307], [2.828, 7.73, 5.758], [3.059, 2.506, 7.586], [2.815, 0.906, 7.816], [7.566, 0.971, 12.486], [2.108, 8.353, 21.059], [4.4, 9.498, 16.262], [7.376, 1.604, 19.834], [2.397, 0.166, 14.273], [0.384, 5.644, 24.209], [5.672, 9.961, 21.161], [0.463, 1.81, 20.333], [0.298, 9.017, 20.163], [2.135, 8.309, 23.104], [7.382, 5.645, 24.209], [7.828, 9.542, 15.526], [1.662, 0.16, 20.111], [7.384, 6.897, 22.625], [7.431, 9.264, 19.122], [9.133, 8.308, 23.107], [4.07, 1.559, 19.69], [7.381, 4.173, 22.821], [5.63, 3.057, 23.111], [0.382, 9.423, 22.821], [9.131, 4.497, 24.636], [7.384, 0.392, 24.215], [7.381, 1.646, 22.633], [6.898, 2.208, 15.589], [0.383, 0.392, 24.215], [5.637, 9.745, 24.636], [2.133, 4.495, 24.639], [4.086, 9.618, 14.366], [2.046, 2.826, 21.08], [7.386, 9.426, 22.818], [7.389, 6.879, 18.085], [7.551, 3.628, 20.078], [0.332, 6.897, 19.551], [5.628, 1.689, 24.587], [2.287, 5.351, 20.654], [2.131, 6.937, 24.577], [0.232, 5.493, 20.861], [5.633, 6.94, 24.579], [3.882, 5.645, 24.207], [7.65, 0.757, 14.494], [3.879, 4.172, 22.819], [9.131, 9.744, 24.639], [9.134, 1.687, 24.587], [3.462, 7.096, 20.102], [8.959, 8.366, 21.011], [7.397, 7.153, 19.997], [2.13, 1.685, 24.59], [1.008, 6.888, 17.329], [5.63, 4.499, 24.633], [3.74, 10.366, 20.692], [5.459, 6.798, 20.261], [7.336, 3.811, 18.228], [2.131, 3.054, 23.114], [0.382, 6.896, 22.624], [3.883, 6.897, 22.624], [2.135, 9.743, 24.634], [9.567, 1.378, 14.612], [9.135, 6.938, 24.581], [5.638, 3.588, 20.902], [0.069, 8.968, 18.184], [0.382, 1.645, 22.632], [2.895, 6.759, 18.294], [9.684, 6.86, 16.371], [9.131, 3.057, 23.113], [3.73, 3.486, 20.229], [3.88, 1.646, 22.632], [5.636, 8.309, 23.105], [8.582, 5.534, 20.404], [3.885, 0.392, 24.214], [3.887, 9.425, 22.82], [9.538, 3.261, 20.887], [7.603, 10.398, 20.755], [0.383, 4.172, 22.822], [8.574, 8.508, 17.266], [0.941, 2.663, 18.546], [5.904, 1.009, 17.78], [3.911, 9.026, 19.334], [1.976, 10.406, 16.998], [8.904, 4.033, 16.062], [9.658, 0.26, 20.438], [4.376, 2.768, 14.537], [3.387, 3.899, 18.343], [4.471, 7.763, 13.667], [6.482, 6.223, 14.394], [1.817, 7.962, 16.002], [5.028, 6.927, 16.698], [9.251, 7.585, 13.754], [5.453, 0.438, 14.059], [2.448, 2.544, 16.323], [0.673, 0.962, 13.156]]}, "structure_after_r2SCAN": {"cell_angstrom": [10.5, 10.5, 30.0], "elements": "O O O Si O Si O Si O O O Si Si O Si O Si O O Si O O O Si Si O O O Si Si O Si O Si O Si O Si O Si O O Si O Si O O O O Si O O O O O O O O O O Si O Si O Si O O O O O Si O O O O O Hf O Hf Hf Hf Hf O O O O Hf O O Hf O O Hf O O Hf O O Hf O O O Hf O O O O Hf O Hf Hf O O O Hf O Hf O Hf O Hf O O Hf O O O O O O O O O O Hf Hf O Hf O Hf O O Hf O Dy O Ra O Ra Ra O Ra O O O O Ra Ra O O Dy", "tags": "00010110010111000001011011011100011010101001101101001010110000110101000111112111221121212222221222112111212122122211121211122221211211212212211211111111111111111", "positions_angstrom": [[5.747, 2.725, 7.705], [1.735, 3.892, 5.736], [0.318, 4.396, 7.882], [6.208, 3.156, 9.161], [6.294, 5.914, 7.565], [4.875, 4.198, 11.538], [9.935, 4.91, 10.413], [0.259, 4.372, 6.255], [9.318, 0.576, 5.474], [1.721, 3.765, 9.977], [5.131, 6.697, 5.469], [9.674, 9.635, 10.752], [0.692, 4.883, 9.375], [0.268, 4.324, 17.074], [8.843, 1.992, 6.134], [10.344, 5.91, 5.852], [7.461, 5.685, 8.667], [9.013, 8.357, 6.114], [1.593, 8.544, 7.838], [6.872, 8.062, 10.625], [6.5, 4.325, 5.514], [5.615, 8.818, 9.914], [9.997, 9.808, 12.306], [5.953, 2.95, 6.116], [1.531, 7.969, 9.346], [6.617, 7.811, 12.223], [3.918, 0.04, 8.701], [9.174, 5.146, 13.035], [1.96, 3.143, 11.454], [4.23, 8.939, 9.076], [9.634, 3.344, 5.645], [9.035, 6.769, 6.316], [1.346, 0.962, 8.507], [1.124, 2.956, 17.289], [5.851, 3.068, 12.236], [6.416, 5.857, 5.935], [0.305, 8.619, 10.148], [2.049, 9.017, 6.356], [6.656, 1.906, 10.058], [10.226, 0.905, 8.537], [7.131, 6.592, 9.96], [4.352, 7.884, 7.808], [3.193, 3.701, 6.464], [1.375, 6.355, 9.337], [5.7, 6.787, 13.181], [0.735, 9.336, 5.498], [2.978, 8.392, 9.984], [5.276, 5.622, 12.108], [9.304, 1.963, 7.703], [7.123, 2.161, 11.6], [8.743, 6.346, 7.889], [9.842, 10.011, 7.811], [2.183, 1.634, 11.86], [4.4, 3.028, 5.551], [8.227, 8.936, 10.497], [3.531, 5.275, 6.945], [5.047, 4.015, 9.935], [3.321, 3.946, 12.008], [7.236, 1.981, 5.799], [2.794, 10.474, 6.463], [9.833, 9.723, 6.211], [7.792, 6.409, 5.361], [9.6, 4.195, 11.868], [8.496, 3.026, 11.627], [3.943, 6.858, 6.571], [9.767, 0.638, 10.071], [7.516, 4.09, 8.984], [0.542, 3.443, 12.294], [2.828, 7.73, 5.758], [3.059, 2.506, 7.586], [2.815, 0.906, 7.816], [7.314, 0.797, 12.354], [1.478, 7.805, 20.857], [3.902, 9.292, 16.098], [6.657, 1.022, 19.709], [2.02, -0.156, 14.143], [-0.339, 5.092, 24.014], [4.959, 9.018, 20.959], [-0.268, 1.231, 20.105], [-0.396, 8.47, 19.983], [1.412, 7.756, 22.91], [6.66, 5.093, 24.014], [7.398, 9.513, 15.6], [0.965, -0.411, 19.952], [6.661, 6.345, 22.431], [6.736, 8.712, 18.892], [8.41, 7.756, 22.913], [3.436, 0.761, 19.406], [6.658, 3.621, 22.627], [4.907, 2.505, 22.916], [-0.341, 8.871, 22.627], [8.408, 3.945, 24.442], [6.661, -0.16, 24.02], [6.658, 1.094, 22.439], [6.419, 2.041, 15.295], [-0.34, -0.161, 24.021], [4.914, 9.193, 24.442], [1.41, 3.943, 24.444], [3.744, 9.357, 14.189], [1.33, 2.231, 20.862], [6.663, 8.874, 22.623], [6.774, 6.327, 17.833], [6.791, 3.054, 19.921], [-0.38, 6.378, 19.414], [4.905, 1.137, 24.393], [1.463, 4.794, 20.59], [1.408, 6.385, 24.382], [-0.526, 4.928, 20.68], [4.91, 6.388, 24.384], [3.159, 5.092, 24.012], [7.304, 0.596, 14.366], [3.156, 3.619, 22.624], [8.408, 9.191, 24.445], [8.411, 1.135, 24.393], [2.757, 6.347, 19.981], [8.235, 7.806, 20.817], [6.664, 6.583, 19.726], [1.407, 1.133, 24.395], [0.387, 6.406, 17.253], [4.907, 3.947, 24.438], [3.042, 9.555, 20.383], [4.758, 6.061, 19.964], [6.482, 3.254, 18.114], [1.408, 2.502, 22.919], [-0.34, 6.344, 22.429], [3.16, 6.345, 22.429], [1.412, 9.19, 24.44], [9.187, 1.22, 14.528], [8.412, 6.386, 24.386], [4.883, 2.933, 20.74], [-0.55, 8.466, 18.022], [-0.34, 1.092, 22.437], [2.21, 5.943, 18.212], [9.188, 6.558, 16.183], [8.408, 2.504, 22.918], [3.048, 2.608, 19.945], [3.157, 1.093, 22.437], [4.913, 7.756, 22.91], [7.827, 4.975, 20.207], [3.162, -0.16, 24.02], [3.164, 8.872, 22.626], [8.834, 2.704, 20.688], [6.866, 9.787, 20.534], [-0.34, 3.619, 22.627], [7.921, 8.049, 17.062], [0.19, 1.951, 18.283], [5.489, 0.618, 17.389], [3.192, 8.279, 19.003], [1.398, 10.03, 16.844], [7.989, 4.154, 15.832], [8.924, -0.315, 20.269], [3.854, 2.371, 14.314], [2.539, 3.184, 18.161], [4.314, 7.516, 13.625], [6.505, 6.296, 14.463], [1.436, 7.379, 15.985], [4.164, 6.717, 16.63], [9.266, 7.533, 13.715], [5.116, 0.128, 13.888], [1.568, 2.208, 15.937], [0.417, 1.019, 13.258]]}, "notes_on_the_results": {"known_limit": "Where our DFT code holds a lanthanide's 4f shell in the core, it uses pslibrary's PAW files with an added f projector. That projector was set by agreement with VASP, so a repeat in VASP isn't wholly independent. "}, "run_times": ["melt and quench of 2 cells with the learned potential PET-MAD, 64 runs (161 atoms): 2,037 to 5,938 s each on 4 vCPUs (AMD EPYC, Intel Xeon).", "r²SCAN relaxation in our DFT code, 127 runs (161 atoms): 320 to 2,757 s each on 16 vCPUs (AMD EPYC, Intel Xeon).", "HSE06 single point in our DFT code, 4 runs (161 atoms): 553 to 1,303 s each on 16 vCPUs (AMD EPYC, Intel Xeon)."]}